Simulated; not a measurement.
{"material": "amorphous Ta₆₁Mg₃₉ oxide", "family": "amorphous high-κ oxides", "design": {"base": "Ta", "second": "Mg", "second_percent": 39, "third": null, "third_percent": 0, "fourth": null, "fourth_percent": 0, "nitrogen": 0}, "nominal_atomic_percent": {"Mg": 13.38, "O": 65.69, "Ta": 20.93}, "method": "One cell of this glass, which learned potentials quenched from the melt and DFT then relaxed. One cell's values scatter about the glass's. Springs kept the hot anions from pairing. So fast a quench leaves more disorder than a real glass has, and the composition may really crystallise or unmix. VASP then calculated the cells in r²SCAN+rVV10 at one k-point, without spin. A cell counts as relaxed if no force is over 0.15 eV/Å. A learned potential proposes how the ions follow a strain or a field, and directions in which it slides are pinned. That can leave one cell's modulus a fifth too high. The moduli are Voigt's averages, an upper bound. Neighbours are counted within 1.32 times the cation's usual distance to its three nearest anions, and their means are over the cations. The mean bond length averages each kind of bond's median. The formation energy is from the elements' crystals and molecules, whose runs had their own cutoff and k-meshes, with no correction. The electrons' responses are plain r²SCAN's. The spectrum is of independent electrons on a finer mesh, with the empty bands raised by HSE06's shift. Tauc's line is fitted where α is 30,000 to 200,000 per cm, and no gap is given where it ends well below the cells' lowest transitions. The index is at 633 nm, from ε∞ in a finite field, with that spectrum's dispersion.", "check_against_measurements": {"summary": "Against measurements on dense films and bulk glasses of oxides and oxynitrides, this method's mean error, and its root-mean-square error in a change, were: density 1% low and 5% (45 cases); Young's modulus 18% low and 21% (29 cases); index 1% high and 3% (34 cases); dielectric constant κ 3% low and 37% (76 cases); Tauc gap 13% low and 23% (31 cases, and 1 with no value). Over amorphous materials of all sorts, they were 1% high and 2% for 50 bond lengths, and 1% high and 13% for 53 coordination numbers. No formation energy or thermal conductivity was compared.", "properties": {"density": {"bar": "met", "least_change_taken_as_resolved": "12%"}, "Young's modulus": {"bar": "missed, with an error in a change of 21% (23% among films), against a bar of 11% and 64% for predicting no change", "least_change_taken_as_resolved": "26%"}, "refractive index": {"bar": "missed, with an error in a change of 4.1% among films, against a bar of 3.5% and 19% for predicting no change", "least_change_taken_as_resolved": "7%"}, "dielectric constant κ": {"bar": "missed, with an error in a change of 37% (45% among films), against a bar of 15% and 90% for predicting no change", "least_change_taken_as_resolved": "57%"}, "Tauc gap": {"bar": "missed, with an error in a change of 23%, against a bar of 9% and 39% for predicting no change", "least_change_taken_as_resolved": "26%"}, "mean bond length": {"bar": "missed, with an error in a change of 2.7% among films, against a bar of 2% and 22% for predicting no change", "least_change_taken_as_resolved": "4%"}, "mean coordination number": {"bar": "missed, with an error in a change of 13% (15% among films), against a bar of 10% and 69% for predicting no change", "least_change_taken_as_resolved": "17%"}}}, "atoms_in_the_cell": {"Mg": 13, "O": 63, "Ta": 20}, "density_g_per_cm3": 6.639, "youngs_modulus_gpa": 96.969, "mean_coordination": 5.515, "mean_bond_length_angstrom": 1.999, "formation_energy_ev_per_atom": -3.024, "static_dielectric_constant": 14.996, "refractive_index": 1.953, "tauc_gap_ev": 4.992, "bulk_modulus_gpa": 87.808, "shear_modulus_gpa": 36.844, "electronic_dielectric_constant": 3.687, "hse06_gap_between_levels_at_gamma_ev": 4.995, "failures": [], "structure_from_the_learned_potential": {"cubic_cell_side_angstrom": 10.789, "positions_angstrom": {"Mg": [[3.781, 0.586, 3.157], [2.22, 3.375, 6.42], [7.7, 6.175, 0.081], [1.15, 5.503, 8.296], [10.435, 8.235, 7.299], [2.323, 10.224, 9.469], [10.21, 1.229, 0.47], [8.976, 3.854, 3.295], [8.075, 2.302, 9.653], [7.062, 5.75, 4.671], [4.88, 1.598, 7.921], [10.055, 0.302, 8.519], [1.066, 9.375, 2.246]], "O": [[6.631, 2.861, 0.581], [6.738, 6.365, 6.717], [8.932, 9.401, 3.492], [0.431, 5.775, 10.532], [9.362, 2.319, 4.611], [9.013, 5.64, 4.08], [0.183, 0.274, 4.407], [4.058, 7.675, 5.551], [3.599, 4.408, 1.937], [1.775, 9.031, 4.28], [10.783, 7.64, 2.405], [8.956, 1.797, 7.769], [3.663, 10.389, 5.174], [2.238, 1.63, 2.68], [2.8, 3.675, 4.495], [7.621, 7.693, 4.384], [2.734, 5.522, 6.973], [8.72, 2.027, 2.134], [8.726, 7.279, 7.662], [10.495, 7.691, 5.415], [5.065, 5.07, 8.385], [8.706, 0.449, 10.225], [4.848, 2.124, 3.521], [4.865, 7.771, 7.849], [6.309, 9.129, 6.101], [2.478, 9.62, 7.466], [1.477, 3.199, 0.628], [4.075, 2.809, 6.611], [1.581, 3.566, 8.351], [0.82, 0.931, 9.788], [6.292, 2.554, 8.832], [3.252, 9.679, 2.265], [8.244, 0.134, 5.422], [6.918, 7.747, 9.601], [10.484, 0.046, 1.937], [7.915, 3.985, 6.272], [6.858, 9.639, 0.675], [3.848, 3.397, 10.188], [5.426, 9.214, 3.48], [5.167, 10.534, 7.815], [5.191, 0.716, 1.615], [4.058, 9.812, 10.272], [1.667, 1.491, 6.261], [7.259, 0.402, 3.204], [6.034, 5.991, 3.029], [4.827, 7.725, 1.082], [10.096, 9.246, 9.391], [5.834, 5.413, 0.341], [6.289, 1.926, 5.952], [3.249, 1.219, 8.989], [9.791, 3.017, 10.455], [1.416, 8.93, 0.254], [7.789, 4.83, 9.268], [6.887, 3.409, 3.607], [9.038, 7.745, 0.203], [10.773, 10.14, 6.957], [7.812, 9.704, 8.273], [3.28, 6.867, 2.999], [8.873, 5.032, 1.32], [0.28, 4.036, 2.634], [5.169, 5.027, 5.339], [10.202, 5.056, 7.555], [0.848, 7.398, 8.651]], "Ta": [[5.061, 3.134, 5.08], [2.163, 3.426, 2.733], [4.49, 6.043, 6.883], [4.718, 6.008, 1.864], [5.558, 3.932, 9.888], [9.619, 7.428, 3.866], [7.1, 9.505, 4.389], [8.211, 1.976, 6.088], [1.366, 10.581, 5.794], [10.482, 4.355, 0.745], [6.595, 2.012, 2.278], [8.422, 5.291, 7.563], [2.086, 2.449, 9.706], [9.385, 0.558, 3.407], [4.928, 9.639, 1.007], [6.921, 8.076, 7.742], [0.158, 7.792, 10.368], [4.217, 9.427, 6.795], [8.172, 9.357, 10.146], [3.505, 8.469, 3.867]]}}, "structure_relaxed_by_dft": {"cubic_cell_side_angstrom": 10.733, "positions_angstrom": {"Mg": [[3.823, 0.538, 3.205], [2.126, 3.36, 6.42], [7.674, 6.053, 0.092], [1.161, 5.512, 8.424], [10.53, 7.957, 7.143], [2.284, 10.099, 9.416], [10.094, 1.118, 0.359], [8.896, 3.832, 3.227], [8.025, 2.334, 9.564], [7.035, 5.694, 4.615], [4.842, 1.603, 7.873], [9.821, 0.145, 8.419], [1.153, 9.468, 2.212]], "O": [[6.568, 2.885, 0.565], [6.747, 6.353, 6.702], [8.888, 9.353, 3.359], [0.496, 5.697, 10.571], [9.286, 2.319, 4.554], [8.979, 5.632, 3.943], [0.117, 0.226, 4.442], [4.057, 7.653, 5.518], [3.628, 4.305, 1.955], [1.772, 8.999, 4.258], [0.017, 7.673, 2.144], [8.872, 1.768, 7.7], [3.649, 10.372, 5.141], [2.223, 1.525, 2.769], [2.838, 3.624, 4.508], [7.659, 7.649, 4.377], [2.693, 5.606, 7.027], [8.654, 2.065, 2.096], [8.741, 7.283, 7.577], [10.507, 7.603, 5.218], [5.051, 5.103, 8.377], [8.464, 0.486, 10.193], [4.838, 2.113, 3.498], [4.878, 7.781, 7.803], [6.296, 9.092, 6.022], [2.491, 9.539, 7.418], [1.5, 3.077, 0.673], [3.999, 2.86, 6.646], [1.517, 3.561, 8.322], [0.759, 0.877, 9.657], [6.242, 2.578, 8.76], [3.242, 9.633, 2.254], [8.182, 0.134, 5.357], [6.854, 7.774, 9.512], [10.48, 0.132, 1.93], [7.921, 4.008, 6.187], [6.82, 9.467, 0.826], [3.775, 3.373, 10.103], [5.387, 9.163, 3.447], [5.242, 10.497, 7.765], [5.156, 0.718, 1.588], [4.097, 9.798, 10.147], [1.601, 1.464, 6.273], [7.229, 0.419, 3.149], [5.964, 6.089, 3.029], [4.646, 7.667, 1.028], [10.046, 9.352, 9.793], [5.809, 5.394, 0.354], [6.197, 1.972, 5.921], [3.206, 1.181, 8.903], [9.788, 2.957, 10.341], [1.533, 8.93, 0.282], [7.823, 4.8, 9.201], [6.826, 3.465, 3.581], [8.914, 7.589, 0.211], [10.729, 9.914, 6.976], [7.963, 9.657, 8.22], [3.166, 6.771, 2.982], [8.843, 4.929, 1.326], [0.314, 3.962, 2.667], [5.148, 5.047, 5.33], [10.236, 5.162, 7.444], [0.753, 7.411, 8.78]], "Ta": [[4.908, 3.177, 5.057], [2.168, 3.323, 2.719], [4.464, 6.066, 6.875], [4.656, 5.971, 1.849], [5.486, 3.916, 9.84], [9.589, 7.401, 3.693], [7.087, 9.456, 4.308], [8.111, 1.993, 6.032], [1.341, 10.487, 5.794], [10.459, 4.249, 0.761], [6.533, 2.038, 2.259], [8.429, 5.301, 7.499], [2.015, 2.373, 9.623], [9.328, 0.601, 3.365], [4.883, 9.584, 0.983], [6.956, 8.108, 7.656], [0.162, 7.772, 10.569], [4.242, 9.411, 6.75], [8.093, 9.276, 10.172], [3.484, 8.38, 3.821]]}}, "run_times": ["melt and quench on the learned potential PET-MAD-S 1.6 (with VASP's single points, to correct its pressure), 6 runs (96 to 103 atoms): 3,370 to 5,355 s each on 4 vCPUs (AMD EPYC, Intel Xeon).", "r²SCAN+rVV10 relaxation in VASP, 6 runs (96 to 103 atoms): 344 to 2,009 s each on 16 vCPUs (AMD EPYC, Intel Xeon).", "r²SCAN response to a field in VASP, 4 runs (96 to 103 atoms): 780 to 1,807 s each on 16 vCPUs (AMD EPYC, Intel Xeon).", "r²SCAN+rVV10 force constants in VASP, 4 runs (96 to 103 atoms): 432 to 883 s each on 16 vCPUs (AMD EPYC, Intel Xeon).", "r²SCAN+rVV10 elastic constants in VASP, 6 runs (96 to 103 atoms): 702 to 1,763 s each on 16 vCPUs (AMD EPYC, Intel Xeon).", "HSE06 levels in VASP, 4 runs (96 to 103 atoms): 175 to 391 s each on 16 vCPUs (AMD EPYC, Intel Xeon).", "r²SCAN optical spectrum in VASP, 4 runs (96 to 103 atoms): 365 to 618 s each on 16 vCPUs (AMD EPYC, Intel Xeon)."]}